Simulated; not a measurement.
{"formula": "Sr2TiIrO6", "space_group": "C2/m", "property": "Raman spectrum", "method": {"name": "harmonic modes at Γ, from force constants by displacements in r²SCAN", "program": "The DFT code, with our own scripts for the modes and their symmetries", "known_error": "In our tests on 8 metals, half of 23 measured Raman lines were met within 2.1%, but three were 13 to 15% off."}, "notes": ["Only a few kinds of bond are examined in naming a mode's motion, so it may also stretch others.", "The lines' areas aren't calculated.", "The magnetic order has less symmetry than the atoms, and the modes are averaged over its domains, so any splitting that it causes is left out.", "Scattering by magnons is left out.", "The k-points can move a metal's low modes far: in our tests a denser mesh raised one by half in one metal, and made a large imaginary one real in another.", "The values leave out spin–orbit coupling.", "The remaining notes are on the crystal's structure and ground state.", "Without a U, r²SCAN can turn an insulating oxide or halide with moments into a metal.", "r²SCAN can give a metal moments that are too large, or that the real one lacks, and can choose the wrong order."], "caution": "Some of these results are doubtful; see the notes after them.", "values": {"lines_allowed_by_symmetry": 12, "strongest_line_cm-1": null, "strongest_line_percent_of_area": null, "strongest_line_efficiency_1e-9_per_cm_per_sr": null, "total_efficiency_1e-9_per_cm_per_sr": null, "lines": [{"frequency_cm-1": 31, "symmetry": "Bg", "kinetic_energy_and_motion": "O 100%"}, {"frequency_cm-1": 41, "symmetry": "Bg", "kinetic_energy_and_motion": "O 100%"}, {"frequency_cm-1": 111, "symmetry": "Ag", "kinetic_energy_and_motion": "O 91%"}, {"frequency_cm-1": 135, "symmetry": "Bg", "kinetic_energy_and_motion": "Sr 99%"}, {"frequency_cm-1": 136, "symmetry": "Ag", "kinetic_energy_and_motion": "Sr 100%"}, {"frequency_cm-1": 145, "symmetry": "Ag", "kinetic_energy_and_motion": "Sr 91%"}, {"frequency_cm-1": 388, "symmetry": "Bg", "kinetic_energy_and_motion": "O 100%"}, {"frequency_cm-1": 394, "symmetry": "Ag", "kinetic_energy_and_motion": "O 100%"}, {"frequency_cm-1": 395, "symmetry": "Ag", "kinetic_energy_and_motion": "O 100%"}, {"frequency_cm-1": 641, "symmetry": "Bg", "kinetic_energy_and_motion": "O 100%; stretches Ir–O and Ti–O"}, {"frequency_cm-1": 644, "symmetry": "Ag", "kinetic_energy_and_motion": "O 100%; stretches Ir–O and Ti–O"}, {"frequency_cm-1": 813, "symmetry": "Ag", "kinetic_energy_and_motion": "O 100%; stretches Ir–O and Ti–O"}], "optical_modes_by_where_symmetry_allows_them": {"Raman": "7Ag + 5Bg", "infrared": "6Au + 9Bu"}}, "structure": {"cell": {"a": 9.602, "b": 5.538, "c": 5.563, "beta": 125.4}, "sites": [["Sr", "4i", 0.2498, 0, 0.7505], ["Ti", "2a", 0, 0, 0], ["Ir", "2d", 0, 0.5, 0.5], ["O", "4i", 0.2474, 0, 0.2802], ["O", "8j", 0.0167, 0.2477, 0.7695]], "relaxed_in": "r²SCAN", "starting_structure": "a calculated one, made by putting other elements into a structure from the Materials Project or the Crystallography Open Database and relaxing it with the learned potential PET-OMat"}, "ground_state": {"method": "r²SCAN", "program": "dft", "energy_above_hull_meV_per_atom": 0, "magnetic_order": "ferromagnetic"}, "notes_on_the_results": {"notes": ["In r²SCAN the crystal has no gap, so any laser would be in resonance.", "A separate calculation of its harmonic spectrum, by frozen waves, found no imaginary mode at its own wavevectors.", "The remaining notes are on the crystal's structure and ground state.", "The crystal's relaxation began in space group P-1 with 10 atoms in the primitive cell, and ended within 0.03 Å of the higher symmetry of space group C2/m.", "The moments vanish in a run with spin–orbit coupling, so the magnetic order that is given may exist only without it."]}, "run_times": {"this_property": ["r²SCAN finite-difference Γ-point phonons with their ground state (10 atoms, 9×9×9 k-mesh, spin-polarised): 35 min on 16 vCPUs (Intel Xeon)."]}}